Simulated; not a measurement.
{"formula": "In3AlSb4", "space_group": "I-42m", "property": "point defect", "of": {"defect": "Al vacancy"}, "method": {"name": "r²SCAN+rVV10 supercell at one k-point, searched from several starting structures in PBEsol, corrected for its size, and set against HSE06's band edges", "program": "VASP 6.6.1, with our DFT code for the band edges and the permittivity, and pydefect 0.10.1 for the correction", "known_error": "This sort of defect wasn't checked systematically, but donors' levels deeper than 0.1 eV were 0.4 eV from measured ones on average, and anion vacancies' 0.6 eV; formation energies were 0.5 eV off for Schottky and Frenkel pairs, nearly all in halides, and a like calculation of neutral oxygen vacancies was 0.8 eV off."}, "notes": ["Charges from +1 to −3 were calculated, in a supercell of 48 atoms whose images lie 12.0 Å apart. There, at one mean-value k-point, away from Γ, VASP relaxed 23 defect structures with PBEsol, and then, with r²SCAN+rVV10, the best at each charge that the defect held. A relaxation stops, often at its first step in the second functional, once it is predicted to gain under 4 meV more in the first or 8 meV in the second, and that gain is counted. One that runs out of steps may have up to 50 meV left. The size correction (after Kumagai and Oba) uses a static permittivity of 15.1 to 15.2 by axis.", "The remaining notes are on the crystal's structure and ground state.", "Without spin–orbit coupling, a narrow gap in r²SCAN+rVV10 of a compound of Sb, Te, Hg or Tl can be too wide as well as too narrow.", "With spin–orbit coupling a gap in r²SCAN+rVV10 is usually too narrow, so it needn't be nearer the real one than the gap without."], "caution": "Some of these results are doubtful; see the notes after them.", "structure": {"cell": {"a": 6.425, "c": 12.845}, "sites": [["In", "2a", 0, 0, 0], ["In", "4d", 0, 0.5, 0.25], ["Al", "2b", 0, 0, 0.5], ["Sb", "8i", 0.2395, 0.2395, 0.3792]], "relaxed_in": "r²SCAN+rVV10", "starting_structure": "a guess, made by putting other elements into another crystal's structure, and relaxing or resizing it with learned potentials"}, "values": {"host_band_gap_eV": 0.83, "stable_charges": null, "transition_levels": [{"charges": "0/-2", "above_valence_band_eV": null, "below_conduction_band_eV": null}, {"charges": "-2/-3", "above_valence_band_eV": 0.58, "below_conduction_band_eV": 0.25}], "formation_energy_with_fermi_level_at_valence_band_top_eV": {"0": null, "-1": 2.46, "-2": 2.81, "-3": 3.39}, "formation_energy_with_fermi_level_in_mid_gap_eV": 1.98, "growth_for_these_energies": {"favours_the_defect": "most", "chemical_potentials_from_elements_at_0_K_eV": {"Al": -0.48}, "in_equilibrium_with": ["elemental Sb", "solid InSb from the Materials Project", "solid InAlSb₂ from Alexandria"]}, "opposite_growth": {"chemical_potentials_from_elements_at_0_K_eV": {"Al": -0.08}, "in_equilibrium_with": ["elemental In", "solid InSb from the Materials Project", "solid InAlSb₂ from Alexandria"], "adds_to_formation_energy_eV": 0.4}, "unpaired_electrons": {"0": 1, "-2": 1, "-3": 0}}, "ground_state": {"method": "r²SCAN+rVV10", "program": "our DFT code", "energy_above_hull_meV_per_atom": 1, "magnetic_order": "none"}, "notes_on_the_results": {"notes": ["Aligned by the mean electrostatic potential, HSE06's valence-band top lies 0.15 eV below r²SCAN+rVV10's, and its conduction-band bottom 0.10 eV above r²SCAN+rVV10's, whose gap is 0.59 eV with the supercell's settings. These values leave out spin–orbit coupling, which narrows the ground state's gap by 0.22 eV. Unless it is said below, a deep level stays put while those edges move, so its depth changes by that edge's shift.", "At a charge of −2 the hole has a wide orbital made of the band's own states, so that hole's energy is counted from the valence-band top, and moves with it from r²SCAN to HSE06.", "At a charge of −3, its 4 nearest Sb (at first 2.67 Å away) move about 0.3 Å inwards. At a charge of −2, with one unpaired electron and 30% of the atoms' spin on two Sb, its 4 nearest Sb (at first 2.67 Å away) move about 0.3 Å inwards. At a charge of +1, one Sb atom nearby moves 2.4 Å, into the empty site, and then has 3 Sb at 2.87 Å.", "The following capture's numbers are only for information, and aren't settled, since a carrier has a wide orbital, which so small a cell confines. At a charge of −1 the defect can capture an electron from the conduction-band bottom, which frees 0.48 eV. The atoms then move, by 1.3 amu^½ Å in mass-weighted distance, and give 0.04 eV to phonons, so the emission peaks at 0.44 eV. They relax too little within the cell for the phonons' energy to be told from noise, but by a classical estimate the band is 0.11 eV wide at half its height at 300 K. As it came, that energy is 19 meV, for a Huang–Rhys factor of 2.2, which is only for information. The two states' parabolas cross 1.2 eV up, which is the classical barrier to capture without light. Any error in HSE06's gap passes into these energies. This capture is at the level (−1/−2), 0.35 eV above the valence-band top and 0.48 eV below the conduction-band bottom. That isn't among the levels above, since the state at a charge of −1 misses being stable by 0.00 eV where it comes nearest. In that state, its 4 nearest Sb (at first 2.67 Å away) move about 0.35 Å inwards.", "At a charge of −1 or above, the vacancy's holes can bond the anions around it in many ways. So further starting structures brought those anions together, or moved one towards the empty site. The most promising new structures, if any, were also relaxed in r²SCAN+rVV10, and count where it finds them clearly lower. A still lower one isn't ruled out. That near the conduction-band bottom, and at so high a charge, (−2/−3) may not lie in the gap at all, given the error of the correction for the cell's size.", "The charge 0 misses being stable by 0.21 eV. But its hole is taken to move with the valence-band top from r²SCAN to HSE06, which adds 0.15 eV, while those at +1 aren't, in much the same structure. So it may be stable, and its energy and levels aren't settled. Whether a charge more positive than 0 is stable isn't known, since that turns on an energy that this method can't give.", "These numbers aren't settled, and are only for information. The charges that came out stable are +1, −2 and −3. With the Fermi level at the valence-band top, the formation energy came out at 1.76 eV at a charge of +1 and 2.32 eV at 0. Counted from the valence-band top, the runs put the level (+1/−2) at 0.35 eV.", "Its structure at a charge of 0 isn't described here, and may differ by bonds that are broken or made. At a charge of +1 it has in effect become Sb on Al's site beside a vacancy of Sb. No barrier to that change was calculated, so a plain vacancy may persist, with other levels. Only the nearest neighbours are listed, so longer bonds may be left out."]}, "run_times": {"this_property": ["Our DFT code, r²SCAN single point, 2 runs (8 atoms): 7 s (32 k-points) and 11 s (147 k-points) on 4 vCPUs (AMD EPYC).", "Our DFT code, r²SCAN single point with band energies, 3 runs (8 atoms): from 11 s (5×5×5 k-mesh, bands at 3 k-points) to 20 s (5×5×5 k-mesh, bands at 61 k-points) on 4 vCPUs, summing to 48 s.", "Our DFT code, HSE06 single point with band energies (8 atoms, 75 k-points, bands at 1 k-point): 52 s on 16 vCPUs (AMD EPYC).", "Our DFT code, r²SCAN DFPT Γ-point phonons, permittivity and Born charges with their ground state (8 atoms, 147 k-points, further k-points of its own for the field's response): 71 s on 16 vCPUs (AMD EPYC).", "pydefect, finite-size charge corrections, 27 runs: 2 to 3 s each on 4 vCPUs, summing to 60 s.", "Its runs, timed or not, include those on the perfect crystal, and any on an element, but not those behind its hull of competing phases."]}}